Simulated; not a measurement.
{"formula": "Fe5B2As", "space_group": "I4/mcm", "property": "orbital make-up of the electronic states", "method": {"name": "r²SCAN, with Löwdin's projections of the states", "program": "our DFT code", "known_error": "In our tests on 61 crystals, our DFT code and VASP agreed within 0.05 eV on a centre and 1 point on a share nine times in ten, but another choice of orbitals often changes a share by 10 to 60% of itself, and typically moves a centre by 0.1 eV, or by 0.3 for an early metal's d and 0.7 for a metal's p."}, "notes": ["Our DFT code projects the states on free atoms' orbitals, made orthogonal by Löwdin's method, and our own script averages over energy, so counts and shares are approximate.", "A shell's centre is the mean energy of the middle 80% of its filled states, over all its element's atoms, and its marks are the means around their 10% and 90% points. Its count includes its share of the bonds, so a formally empty shell has one too.", "Energies are from the Fermi level, and states are counted down to −12 eV, or −17 for B 2p, As 4s and As 4p. A shell may have gaps between its marks, so its centre is a mean and needn't be a level. Weight in a distant band can pull a mark far out, and the centre too.", "Densities of states are of both spins, and are converged to about 5%, except beside narrow peaks and in dips. Those at the Fermi level are averaged over about 0.1 eV, so beside a steep edge they take in its tail.", "The rest of the states lies in shells that aren't named, such as most elements' outer s, or in no orbital, as between the atoms. Most metals' empty p shells aren't projected on, so their neighbours' counts and shares take in part of that weight.", "The remaining notes are on the crystal's structure and ground state.", "r²SCAN puts the magnetic metals Cr, Fe and Co too low in energy beside many of their compounds, so one that has been made can seem unstable, most of all where that element is among its competing phases.", "r²SCAN can give a metal moments that are too large, or that the real one lacks, and can choose the wrong order."], "caution": "The crystal's structure or ground state is in some doubt; see the notes after the results.", "values": {"filled_shells": {"Fe 3d": {"electrons_per_atom": 6.8, "centre_eV": -2.97, "lower_mark_eV": -5.5, "upper_mark_eV": -0.9}, "B 2p": {"electrons_per_atom": 2.8, "centre_eV": -5.11, "lower_mark_eV": -8.8, "upper_mark_eV": -2.0}, "As 4s": {"electrons_per_atom": 1.6, "centre_eV": -13.17, "lower_mark_eV": -14.0, "upper_mark_eV": -8.1}, "As 4p": {"electrons_per_atom": 3.9, "centre_eV": -5.54, "lower_mark_eV": -7.6, "upper_mark_eV": -2.4}}, "states_at_the_fermi_level_per_eV_per_atom": 0.43, "mean_states_per_eV_per_atom_in_ranges_from_the_fermi_level": {"−1.5 to 0 eV": 0.6, "−0.3 to 0 eV": 0.4, "0 to 0.3 eV": 0.44, "0 to 1.5 eV": 0.73}, "shares_at_the_fermi_level_percent": {"Fe 3d": 86, "B 2p": 5, "As 4p": 3, "As 4s": 1, "the rest": 5}, "states_at_the_fermi_level_per_eV_per_atom_of_its_element": {"Fe 3d": 0.58, "B 2p": 0.091, "As 4s": 0.023, "As 4p": 0.11}}, "structure": {"cell": {"a": 5.545, "c": 10.744}, "sites": [["Fe", "4c", 0, 0, 0], ["Fe", "16l", 0.1679, 0.6679, 0.131], ["B", "8h", 0.3841, 0.8841, 0], ["As", "4a", 0, 0, 0.25]], "relaxed_in": "r²SCAN", "starting_structure": "a guess, made by putting other elements into another crystal's structure, and relaxing or resizing it with learned potentials"}, "ground_state": {"method": "r²SCAN", "program": "our DFT code", "energy_above_hull_meV_per_atom": 52, "magnetic_order": "antiferromagnetic", "kind_of_order_is_decided_in_this_method": false}, "notes_on_the_results": {"notes": ["Within 1.5 eV of the Fermi level the density of states, per eV and atom and averaged over about 0.1 eV, is highest (1.12) at +1.30 eV. Within 1.5 eV of the Fermi level it is lowest (0.39) at −0.20 eV.", "The remaining notes are on the crystal's structure and ground state.", "The magnetic order is undecided, since the lowest states are too close to rank with confidence."]}, "run_times": {"this_property": ["Our DFT code, r²SCAN single point with density of states (32 atoms, 196 k-points, 864-point k-mesh for the density of states, spin-polarised): 3.4 min on 16 vCPUs (Intel Xeon)."]}}